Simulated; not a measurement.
{"material": "amorphous SiO₂/largely crystalline HfO₂ with an oxide layer of U", "family": "dipole layers between amorphous silica and largely crystalline hafnia", "design": {"dopant": "U", "codopant": null, "share": 50}, "added_cations_1e14_per_cm2": {"U": 7.26}, "method": "Learned potentials made this structure. NEP89 quenched the two films, and PET-MAD relaxed them, and then, with every mass set to 25 u, melted the middle of the stack at 5000 K, held it at 3200 K for 4.5 ps, cooled it to 1400 K in 9 ps and then to 100 K, and relaxed it. r²SCAN at 500 eV (PAW, Γ point, dipole correction) then relaxed it for up to 12 steps, towards 0.12 eV/Å. Atoms tagged 0 stayed where the potentials put them, and those tagged 2 moved as one body. The undoped stacks' and crystalline oxides' values were calculated beforehand in the DFT code, with the same PAW files. A threshold shift is the vacuum step of a blank, which is the same stack with a layer of HfO₂, less this stack's.", "check_against_measurements": "This method missed its check: for six elements, differences between mean shifts were 0.32 V off, where 0.25 was allowed and predicting no change gives 0.44. That supports a large change's direction, and not its size. The other quantities are unchecked. No measured shift was compared for U.", "limits": "There is no silicon channel, gate metal or fixed charge, and the layer was put at the interface by hand. The potentials have no explicit long-range electrostatics. PET-MAD's energies favour large dipoles more than r²SCAN's do, so it probably exaggerates differences between layers. The slab's free faces can set its gap. The melt's height is fixed by an assumed volume for each oxide, which the added thickness mostly repeats.", "note": "This is one small glass. Its step scatters from glass to glass by 0.6 to 1.2 V, depending on the layer, so only the mean of many is a prediction. A state's shares are as the DFT code divides it among the atoms, and another division would give other shares.", "zero_of_the_shifts": "The blank only adds HfO₂ to HfO₂, which should shift nothing, yet its vacuum step lies 0.26 ± 0.05 V from that of the stack with no layer, for an unknown cause. So the zero of these shifts is unsure by about that much, and those from the blank were mostly more negative than the measured ones.", "threshold_shift_of_all_cells_V": {"mean": -0.264, "standard_error": 0.067, "cells": 119, "mean_from_the_stack_with_no_layer": -0.005}, "r2SCAN": {"vacuum_step_hafnia_less_silica_eV": -3.558, "slab_gap_eV": 0.217, "highest_filled_state_shares": {"Si": 0.04, "O": 0.96, "Hf": 0.0, "U": 0.0}, "lowest_empty_state_shares": {"Si": 0.0, "O": 0.09, "Hf": 0.0, "U": 0.91}, "threshold_shift_V": 1.774, "largest_force_left_eV_per_angstrom": 0.96, "dopants": {"U": {"effective_coordination_number": 4.33, "oxygen_bond_angstrom": 1.996, "share_of_its_oxygens_on_Si": 0.24, "share_of_its_oxygens_on_Hf": 0.28}}, "Si_O_Si_bridges": 45, "oxygens_on_one_Si": 7, "O_O_bonds": 0}, "structure_from_the_learned_potentials": {"cell_angstrom": [10.5, 10.5, 31.0], "elements": "Si Si Si O O Si O Si O O O O O Si O Si O Si O O O Si O O Si O O O O O Si Si Si O Si Si O Si O O O O Si O Si O O O O O Si Si O O O Si Si O O O Si O O Si O O O O O O O O O O Hf O Hf Hf Hf O O Hf O O O O O O Hf Hf O Hf Hf O O Hf Hf O O Hf Hf Hf O O O Hf O Hf O Hf Hf O O O O O Hf O O Hf O O O O O O O O O O Hf O O O O O Hf O O Hf O O O Hf U U O U O O U O O O U O U U O O O O O O O U O O O O O O O O O O", "tags": "01111111100001010101110111110010001100111110011111000000000100001001011121112222112112211221212212122121211122121112112211112121121122212122222111111111111111111111111111111111", "positions_angstrom": [[6.223, 4.49, 6.77], [6.193, 4.371, 9.841], [8.412, 2.589, 10.981], [3.113, 2.437, 12.02], [0.933, 0.523, 15.106], [1.663, 5.868, 10.632], [0.854, 5.156, 9.426], [0.396, 7.254, 12.847], [0.701, 5.964, 11.923], [4.187, 0.811, 6.12], [7.568, 8.087, 6.222], [6.368, 3.982, 8.298], [7.666, 4.291, 6.023], [5.381, 6.193, 12.821], [9.73, 7.758, 7.703], [3.336, 0.815, 11.716], [4.166, 2.169, 8.314], [7.801, 2.148, 14.018], [9.373, 4.705, 7.957], [8.519, 2.548, 12.616], [9.779, 6.27, 16.261], [6.218, 8.174, 14.556], [4.89, 8.663, 6.575], [3.639, 2.33, 15.289], [7.936, 7.124, 12.6], [6.027, 5.925, 9.963], [6.983, 5.855, 13.015], [6.454, 9.266, 10.632], [3.679, 10.112, 8.414], [10.27, 10.38, 7.43], [7.255, 10.311, 9.697], [9.988, 9.17, 8.444], [6.169, 7.696, 7.031], [6.127, 0.39, 8.595], [6.381, 7.557, 10.328], [3.864, 3.852, 11.619], [9.416, 6.224, 5.673], [9.2, 7.764, 6.168], [9.794, 3.087, 10.238], [2.808, 4.836, 10.967], [5.061, 7.059, 14.231], [0.582, 8.568, 11.881], [1.57, 8.852, 10.59], [8.571, 9.499, 9.121], [10.389, 3.931, 8.97], [5.256, 7.334, 11.671], [7.894, 1.139, 10.455], [7.445, 3.814, 10.664], [2.28, 7.372, 10.382], [3.731, 0.183, 13.136], [9.216, 4.729, 6.327], [3.746, 9.859, 6.793], [6.428, 7.874, 8.654], [5.076, 3.48, 6.165], [2.205, 9.547, 6.253], [0.645, 10.102, 6.097], [0.906, 2.618, 6.428], [0.977, 9.071, 9.064], [0.717, 1.18, 5.625], [4.956, 3.548, 10.494], [3.995, 2.358, 6.694], [5.842, 6.102, 6.732], [2.51, 2.918, 6.302], [4.596, 0.791, 9.076], [4.543, 0.85, 10.658], [0.59, 2.769, 8.048], [10.373, 3.712, 5.751], [2.269, 10.276, 11.02], [10.183, 8.895, 5.402], [7.275, 8.413, 13.397], [1.015, 10.413, 18.044], [4.558, 4.78, 12.804], [9.704, 4.736, 23.776], [2.666, 0.88, 20.068], [8.0, 4.773, 20.157], [8.9, 1.716, 17.418], [0.955, 0.601, 24.069], [6.204, 8.509, 25.166], [2.7, 3.263, 25.168], [6.204, 9.983, 23.776], [4.464, 0.847, 21.894], [9.715, 2.31, 21.487], [6.203, 2.011, 23.583], [0.929, 0.898, 21.925], [2.287, 4.667, 15.626], [4.452, 1.966, 25.541], [0.954, 1.971, 25.541], [2.592, 8.846, 19.659], [6.242, 2.151, 21.418], [9.703, 3.265, 25.168], [2.705, 9.986, 23.782], [9.727, 7.5, 21.397], [6.2, 3.261, 25.168], [7.977, 6.116, 21.887], [0.954, 7.219, 25.542], [9.707, 8.514, 25.17], [4.359, 10.247, 20.088], [2.704, 2.013, 23.583], [5.038, 8.0, 18.317], [4.453, 0.599, 24.068], [4.451, 5.848, 24.061], [8.126, 10.169, 20.022], [6.207, 7.259, 23.579], [2.707, 6.079, 20.15], [7.949, 1.966, 25.539], [0.9, 10.18, 20.173], [6.222, 0.597, 19.968], [2.675, 2.277, 21.507], [7.954, 7.216, 25.535], [0.953, 5.852, 24.065], [6.205, 7.323, 21.515], [0.95, 4.413, 25.594], [1.352, 5.016, 18.027], [7.925, 3.409, 21.682], [0.984, 3.447, 21.697], [4.452, 4.407, 25.589], [0.918, 4.887, 20.167], [0.901, 6.161, 21.902], [9.71, 2.015, 23.584], [2.704, 8.512, 25.168], [6.271, 3.443, 19.764], [3.267, 7.108, 16.605], [7.885, 9.622, 18.127], [9.728, 0.922, 19.996], [7.952, 4.409, 25.59], [4.455, 6.113, 21.97], [9.706, 9.986, 23.781], [7.738, 8.608, 21.258], [4.448, 2.628, 17.824], [6.203, 4.733, 23.776], [2.692, 7.528, 21.455], [0.996, 8.678, 21.64], [4.455, 7.214, 25.535], [2.702, 7.263, 23.581], [9.714, 7.265, 23.582], [9.725, 3.652, 19.922], [7.952, 5.848, 24.064], [4.592, 8.586, 21.255], [2.7, 4.735, 23.779], [7.953, 0.598, 24.068], [4.456, 9.656, 25.593], [7.952, 9.658, 25.594], [0.956, 9.661, 25.598], [4.42, 4.817, 20.282], [8.804, 7.995, 17.23], [1.295, 6.24, 16.134], [4.476, 3.344, 21.664], [10.177, 0.93, 16.276], [0.923, 7.897, 17.311], [9.733, 6.134, 19.946], [5.387, 6.529, 17.269], [7.967, 0.88, 21.893], [6.862, 7.673, 15.972], [9.518, 9.191, 16.008], [4.612, 0.813, 14.902], [1.201, 2.497, 17.105], [2.802, 3.433, 17.503], [2.669, 9.13, 17.478], [4.11, 10.376, 18.059], [5.825, 4.983, 16.338], [8.778, 1.043, 14.713], [7.918, 4.374, 17.998], [5.609, 9.628, 14.946], [9.371, 7.056, 13.307], [7.918, 7.282, 11.011], [6.969, 3.006, 17.172], [3.056, 9.819, 15.737], [2.662, 3.562, 19.822], [6.252, 1.669, 13.824], [6.131, 5.995, 20.002], [4.173, 5.079, 18.251], [9.798, 8.858, 19.814], [1.267, 7.216, 14.226], [6.218, 1.444, 16.55], [7.742, 6.879, 18.266], [7.749, 3.276, 15.238]]}, "structure_after_r2SCAN": {"cell_angstrom": [10.5, 10.5, 31.0], "elements": "Si Si Si O O Si O Si O O O O O Si O Si O Si O O O Si O O Si O O O O O Si Si Si O Si Si O Si O O O O Si O Si O O O O O Si Si O O O Si Si O O O Si O O Si O O O O O O O O O O Hf O Hf Hf Hf O O Hf O O O O O O Hf Hf O Hf Hf O O Hf Hf O O Hf Hf Hf O O O Hf O Hf O Hf Hf O O O O O Hf O O Hf O O O O O O O O O O Hf O O O O O Hf O O Hf O O O Hf U U O U O O U O O O U O U U O O O O O O O U O O O O O O O O O O", "tags": "01111111100001010101110111110010001100111110011111000000000100001001011121112222112112211221212212122121211122121112112211112121121122212122222111111111111111111111111111111111", "positions_angstrom": [[6.223, 4.49, 6.77], [6.295, 4.382, 9.839], [8.476, 2.613, 10.894], [2.942, 2.545, 11.699], [0.886, 0.505, 14.943], [1.958, 5.819, 10.407], [0.778, 5.203, 9.494], [0.544, 6.881, 12.642], [1.478, 5.766, 11.965], [4.187, 0.811, 6.12], [7.568, 8.087, 6.222], [6.368, 3.982, 8.298], [7.666, 4.291, 6.023], [5.379, 6.109, 12.664], [9.73, 7.758, 7.703], [3.195, 0.904, 11.594], [4.166, 2.169, 8.314], [7.822, 2.017, 13.894], [9.373, 4.705, 7.957], [8.503, 2.546, 12.544], [9.632, 6.411, 16.256], [6.472, 8.065, 14.348], [4.89, 8.663, 6.575], [3.612, 2.093, 15.476], [8.07, 6.689, 12.37], [5.908, 5.902, 10.043], [6.934, 5.564, 12.757], [6.524, 9.27, 10.655], [3.679, 10.112, 8.414], [10.27, 10.38, 7.43], [7.266, 10.323, 9.677], [9.988, 9.17, 8.444], [6.169, 7.696, 7.031], [6.127, 0.39, 8.595], [6.389, 7.576, 10.293], [3.899, 3.858, 11.336], [9.416, 6.224, 5.673], [9.2, 7.764, 6.168], [9.923, 3.01, 10.25], [3.197, 4.795, 10.196], [5.304, 6.885, 14.212], [0.625, 8.26, 11.778], [1.603, 8.772, 10.528], [8.571, 9.499, 9.121], [10.389, 3.931, 8.97], [5.332, 7.434, 11.729], [7.87, 1.194, 10.404], [7.706, 3.969, 10.505], [2.429, 7.381, 10.202], [3.583, 0.505, 13.124], [9.216, 4.729, 6.327], [3.746, 9.859, 6.793], [6.428, 7.874, 8.654], [5.076, 3.48, 6.165], [2.205, 9.547, 6.253], [0.645, 10.102, 6.097], [0.906, 2.618, 6.428], [0.977, 9.071, 9.064], [0.717, 1.18, 5.625], [5.296, 3.36, 10.68], [3.995, 2.358, 6.694], [5.842, 6.102, 6.732], [2.51, 2.918, 6.302], [4.596, 0.791, 9.076], [4.483, 0.776, 10.66], [0.59, 2.769, 8.048], [10.373, 3.712, 5.751], [2.178, 10.221, 11.089], [10.183, 8.895, 5.402], [7.748, 7.955, 13.402], [1.092, 10.499, 17.73], [4.307, 4.88, 12.605], [9.663, 5.08, 23.483], [2.63, 1.269, 19.65], [7.93, 5.119, 19.782], [8.686, 1.252, 17.376], [0.914, 0.945, 23.776], [6.163, 8.853, 24.872], [2.659, 3.606, 24.875], [6.163, 10.327, 23.483], [4.4, 1.178, 21.57], [9.673, 2.648, 21.217], [6.163, 2.354, 23.29], [0.958, 1.216, 21.628], [2.398, 4.531, 15.653], [4.411, 2.31, 25.248], [0.913, 2.315, 25.248], [2.63, 9.186, 19.471], [6.218, 2.514, 21.108], [9.663, 3.608, 24.875], [2.664, 10.33, 23.489], [9.688, 7.837, 21.106], [6.16, 3.605, 24.874], [7.986, 6.442, 21.567], [0.913, 7.563, 25.248], [9.666, 8.858, 24.877], [4.333, 10.617, 19.751], [2.663, 2.357, 23.289], [4.819, 7.923, 17.792], [4.413, 0.943, 23.774], [4.411, 6.191, 23.768], [8.082, 10.472, 19.775], [6.166, 7.603, 23.286], [2.659, 6.443, 19.801], [7.909, 2.31, 25.246], [0.891, 10.481, 19.871], [6.214, 0.977, 19.618], [2.63, 2.586, 21.207], [7.914, 7.56, 25.242], [0.912, 6.196, 23.772], [6.188, 7.682, 21.248], [0.909, 4.757, 25.301], [1.201, 5.158, 17.792], [7.857, 3.738, 21.38], [0.951, 3.77, 21.472], [4.412, 4.751, 25.296], [0.878, 5.193, 19.917], [0.851, 6.492, 21.591], [9.669, 2.359, 23.291], [2.664, 8.855, 24.875], [6.31, 3.759, 19.397], [3.127, 7.098, 16.169], [7.419, 9.178, 18.299], [9.726, 1.238, 19.761], [7.911, 4.752, 25.297], [4.349, 6.502, 21.694], [9.665, 10.33, 23.488], [7.775, 8.961, 21.101], [4.45, 2.731, 17.88], [6.162, 5.077, 23.483], [2.682, 7.859, 21.154], [0.953, 9.002, 21.346], [4.414, 7.558, 25.241], [2.662, 7.607, 23.288], [9.674, 7.609, 23.289], [9.703, 4.038, 19.738], [7.912, 6.192, 23.77], [4.647, 8.959, 20.894], [2.66, 5.079, 23.486], [7.913, 0.941, 23.775], [4.415, 10.0, 25.3], [7.912, 10.002, 25.3], [0.915, 10.005, 25.305], [4.321, 5.171, 19.964], [8.668, 7.844, 17.397], [1.209, 6.13, 16.031], [4.456, 3.688, 21.325], [10.09, 0.849, 16.091], [1.034, 7.873, 17.297], [9.675, 6.553, 19.537], [5.279, 6.438, 16.757], [7.91, 1.197, 21.6], [6.921, 7.769, 15.898], [9.437, 9.251, 16.341], [4.694, 0.67, 14.795], [1.013, 2.602, 16.966], [2.758, 3.196, 17.298], [2.7, 9.065, 17.235], [4.092, 10.449, 17.695], [5.926, 4.782, 16.131], [8.697, 0.767, 14.49], [8.242, 4.067, 17.711], [5.8, 9.546, 14.366], [9.567, 6.24, 12.748], [7.929, 7.165, 10.859], [7.027, 2.872, 17.089], [3.176, 9.656, 15.436], [2.554, 3.888, 19.574], [6.208, 1.713, 13.764], [6.029, 6.266, 19.874], [4.108, 5.188, 17.922], [9.762, 9.206, 19.507], [1.048, 7.046, 14.204], [6.137, 1.386, 16.433], [7.44, 6.392, 17.982], [7.957, 3.039, 15.215]]}, "run_times": ["melt and quench of 2 cells with the learned potential PET-MAD, 64 runs (176 atoms): 2,322 to 5,152 s each on 4 vCPUs (AMD EPYC, Intel Xeon).", "r²SCAN relaxation, 127 runs (176 atoms): 468 to 9,899 s each on 16 vCPUs (AMD EPYC, Intel Xeon).", "HSE06 single point, 4 runs (176 atoms): 691 to 1,403 s each on 16 vCPUs (AMD EPYC, Intel Xeon)."]}